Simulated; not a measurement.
{"series": "A free film of a compound in the phase monoclinic (P2₁/c) with (011) faces, 8 layers of cations thick, in a 1×2 cell, at its crystal's own lattice, bare", "what_changes": "the compound", "about": "These values are gathered from the members' own records, and the series may have further members that aren't given here. A pair of members is compared in the methods that have both. The methods disagree on it if two put it in opposite orders, each by more than any stated margin, and it's otherwise too close to tell if one is within that margin. Signs are counted likewise. A percentage is null where the mean size is within the margin. Agreement between methods doesn't show that they're right.", "quantities": [{"quantity": "the mean surface energy of its two faces, in J/m²", "methods_and_checks": ["Single points, in VASP unless another code is named, on r²SCAN+rVV10 structures that the learned potential PET-MAD searched, at 0 K with static nuclei. One-shot HSE06 is HSE06's energy and levels on r²SCAN+rVV10's orbitals, without self-consistency. r²SCAN+rVV10's bare surface energies, as means over Wulff shapes, against 17 measured on oxides, nearly all by calorimetry on powders: 28% off on average (our mark is 25%), and 7 are too large in size; the changes between them are 79% off (mark 50%), and 37 of 49 go the right way. This missed our marks. The measurements disagree too: monoclinic ZrO2 has 3.45 J/m² by its heat of solution (Radha et al., 2009), and 1.93 by that of adsorbing water (Drazin and Castro, 2015). r²SCAN+rVV10's shifts of the outer atoms, against 18 from diffraction on TiO2, Al2O3, MgO and ZnO: 64% off on average (our mark is 40%), and 12 are too large in size; 16 of 18 have the right sign. This missed our marks. A search with twice the effort, from another seed, found a lower form, by over 0.02 J/m², in 0 of 40 bare films that keep their phase. The largest gain was 0.00 J/m², or 0% of their mean surface energy. The records give the forms so found, but a film with no such start may have missed as much."], "members": [{"member": "HfO2", "r²SCAN+rVV10": 1.984, "r²SCAN": 1.752, "PBEsol": 1.634, "LDA": 1.833, "one-shot HSE06": 1.614}, {"member": "ZrO2", "r²SCAN+rVV10": 1.801, "r²SCAN": 1.588, "PBEsol": 1.49, "LDA": 1.69, "one-shot HSE06": 1.486}, {"member": "Hf0.5Zr0.5O2", "r²SCAN+rVV10": 1.888, "r²SCAN": 1.666, "PBEsol": 1.559, "LDA": 1.757, "one-shot HSE06": 1.546}], "agreement": {"margin": 0.02, "all methods": {"on_each_member's_sign": {"agree": 3, "disagree": 0}, "on_each_pair's_order": {"agree": 3, "disagree": 0}}, "r²SCAN against r²SCAN+rVV10": {"on_each_member's_sign": {"agree": 3, "disagree": 0}, "on_each_pair's_order": {"agree": 3, "disagree": 0}, "mean_difference": -0.222, "mean_absolute_difference_as_percent_of_the_mean_size": 11.8, "mean_absolute_difference_in_changes_between_members_as_percent_of_their_mean_size": 10.4}, "PBEsol against r²SCAN+rVV10": {"on_each_member's_sign": {"agree": 3, "disagree": 0}, "on_each_pair's_order": {"agree": 3, "disagree": 0}, "mean_difference": -0.33, "mean_absolute_difference_as_percent_of_the_mean_size": 17.5, "mean_absolute_difference_in_changes_between_members_as_percent_of_their_mean_size": 21.3}, "LDA against r²SCAN+rVV10": {"on_each_member's_sign": {"agree": 3, "disagree": 0}, "on_each_pair's_order": {"agree": 3, "disagree": 0}, "mean_difference": -0.131, "mean_absolute_difference_as_percent_of_the_mean_size": 6.9, "mean_absolute_difference_in_changes_between_members_as_percent_of_their_mean_size": 21.9}, "one-shot HSE06 against r²SCAN+rVV10": {"on_each_member's_sign": {"agree": 3, "disagree": 0}, "on_each_pair's_order": {"agree": 3, "disagree": 0}, "mean_difference": -0.342, "mean_absolute_difference_as_percent_of_the_mean_size": 18.1, "mean_absolute_difference_in_changes_between_members_as_percent_of_their_mean_size": 30.1}}}, {"quantity": "the film's energy over the compound's usual crystal, in meV per cation", "methods_and_checks": ["Single points, in VASP unless another code is named, on r²SCAN+rVV10 structures that the learned potential PET-MAD searched, at 0 K with static nuclei. One-shot HSE06 is HSE06's energy and levels on r²SCAN+rVV10's orbitals, without self-consistency. r²SCAN+rVV10's bare surface energies, as means over Wulff shapes, against 17 measured on oxides, nearly all by calorimetry on powders: 28% off on average (our mark is 25%), and 7 are too large in size; the changes between them are 79% off (mark 50%), and 37 of 49 go the right way. This missed our marks. The measurements disagree too: monoclinic ZrO2 has 3.45 J/m² by its heat of solution (Radha et al., 2009), and 1.93 by that of adsorbing water (Drazin and Castro, 2015). r²SCAN+rVV10's shifts of the outer atoms, against 18 from diffraction on TiO2, Al2O3, MgO and ZnO: 64% off on average (our mark is 40%), and 12 are too large in size; 16 of 18 have the right sign. This missed our marks. A search with twice the effort, from another seed, found a lower form, by over 0.02 J/m², in 0 of 40 bare films that keep their phase. The largest gain was 0.00 J/m², or 0% of their mean surface energy. The records give the forms so found, but a film with no such start may have missed as much."], "members": [{"member": "HfO2", "r²SCAN+rVV10": 576.8, "r²SCAN": 509.4, "PBEsol": 475.2, "LDA": 532.9, "one-shot HSE06": 469.4}, {"member": "ZrO2", "r²SCAN+rVV10": 533.0, "r²SCAN": 470.1, "PBEsol": 441.0, "LDA": 500.3, "one-shot HSE06": 439.8}, {"member": "Hf0.5Zr0.5O2", "r²SCAN+rVV10": 553.7, "r²SCAN": 488.6, "PBEsol": 457.1, "LDA": 515.4, "one-shot HSE06": 453.5}], "agreement": {"margin": 3.0, "all methods": {"on_each_member's_sign": {"agree": 3, "disagree": 0}, "on_each_pair's_order": {"agree": 3, "disagree": 0}}, "r²SCAN against r²SCAN+rVV10": {"on_each_member's_sign": {"agree": 3, "disagree": 0}, "on_each_pair's_order": {"agree": 3, "disagree": 0}, "mean_difference": -65.1, "mean_absolute_difference_as_percent_of_the_mean_size": 11.7, "mean_absolute_difference_in_changes_between_members_as_percent_of_their_mean_size": 10.3}, "PBEsol against r²SCAN+rVV10": {"on_each_member's_sign": {"agree": 3, "disagree": 0}, "on_each_pair's_order": {"agree": 3, "disagree": 0}, "mean_difference": -96.7, "mean_absolute_difference_as_percent_of_the_mean_size": 17.4, "mean_absolute_difference_in_changes_between_members_as_percent_of_their_mean_size": 21.9}, "LDA against r²SCAN+rVV10": {"on_each_member's_sign": {"agree": 3, "disagree": 0}, "on_each_pair's_order": {"agree": 3, "disagree": 0}, "mean_difference": -38.3, "mean_absolute_difference_as_percent_of_the_mean_size": 6.9, "mean_absolute_difference_in_changes_between_members_as_percent_of_their_mean_size": 25.6}, "one-shot HSE06 against r²SCAN+rVV10": {"on_each_member's_sign": {"agree": 3, "disagree": 0}, "on_each_pair's_order": {"agree": 3, "disagree": 0}, "mean_difference": -100.0, "mean_absolute_difference_as_percent_of_the_mean_size": 18.1, "mean_absolute_difference_in_changes_between_members_as_percent_of_their_mean_size": 32.4}}}, {"quantity": "the film's gap, in eV", "methods_and_checks": ["Single points, in VASP unless another code is named, on r²SCAN+rVV10 structures that the learned potential PET-MAD searched, at 0 K with static nuclei. One-shot HSE06 is HSE06's energy and levels on r²SCAN+rVV10's orbitals, without self-consistency. The crystals' ionisation energies in HSE06, one-shot or self-consistent, against 9 from photoemission on oxides and GaN: 7% off on average (our mark is 10%), and 3 are too large in size; the changes between them are 71% off (mark 50%), and 24 of 27 go the right way. This missed our marks. A search with twice the effort, from another seed, found a lower form, by over 0.02 J/m², in 0 of 40 bare films that keep their phase. The largest gain was 0.00 J/m², or 0% of their mean surface energy. The records give the forms so found, but a film with no such start may have missed as much. One-shot gaps are wider than self-consistent ones by 10% in TiO2, 32% in CeO2, and within 5% of them in our other compounds that had both."], "members": [{"member": "HfO2", "r²SCAN+rVV10": 4.5, "one-shot HSE06": 5.5}, {"member": "ZrO2", "r²SCAN+rVV10": 4.19, "one-shot HSE06": 5.38}, {"member": "Hf0.5Zr0.5O2", "r²SCAN+rVV10": 4.21, "one-shot HSE06": 5.4}], "agreement": {"margin": 0.05, "one-shot HSE06 against r²SCAN+rVV10": {"on_each_member's_sign": {"agree": 3, "disagree": 0}, "on_each_pair's_order": {"agree": 2, "disagree": 0, "too_close_to_tell": 1}, "mean_difference": 1.13, "mean_absolute_difference_as_percent_of_the_mean_size": 26.2, "mean_absolute_difference_in_changes_between_members_as_percent_of_their_mean_size": 61.3}}}, {"quantity": "the crystal's ionisation energy through the film's faces, as their mean, in eV", "methods_and_checks": ["Single points, in VASP unless another code is named, on r²SCAN+rVV10 structures that the learned potential PET-MAD searched, at 0 K with static nuclei. One-shot HSE06 is HSE06's energy and levels on r²SCAN+rVV10's orbitals, without self-consistency. The crystals' ionisation energies in HSE06, one-shot or self-consistent, against 9 from photoemission on oxides and GaN: 7% off on average (our mark is 10%), and 3 are too large in size; the changes between them are 71% off (mark 50%), and 24 of 27 go the right way. This missed our marks. A search with twice the effort, from another seed, found a lower form, by over 0.02 J/m², in 0 of 40 bare films that keep their phase. The largest gain was 0.00 J/m², or 0% of their mean surface energy. The records give the forms so found, but a film with no such start may have missed as much. One-shot gaps are wider than self-consistent ones by 10% in TiO2, 32% in CeO2, and within 5% of them in our other compounds that had both."], "members": [{"member": "HfO2", "r²SCAN+rVV10": 6.36, "one-shot HSE06": 7.1}, {"member": "ZrO2", "r²SCAN+rVV10": 6.29, "one-shot HSE06": 7.02}, {"member": "Hf0.5Zr0.5O2", "r²SCAN+rVV10": 6.32, "one-shot HSE06": 7.05}], "agreement": {"margin": 0.05, "one-shot HSE06 against r²SCAN+rVV10": {"on_each_member's_sign": {"agree": 3, "disagree": 0}, "on_each_pair's_order": {"agree": 1, "disagree": 0, "too_close_to_tell": 2}, "mean_difference": 0.733, "mean_absolute_difference_as_percent_of_the_mean_size": 11.6, "mean_absolute_difference_in_changes_between_members_as_percent_of_their_mean_size": null}}}, {"quantity": "the mean surface stress, in N/m", "methods_and_checks": ["Single points, in VASP unless another code is named, on r²SCAN+rVV10 structures that the learned potential PET-MAD searched, at 0 K with static nuclei. One-shot HSE06 is HSE06's energy and levels on r²SCAN+rVV10's orbitals, without self-consistency. It hasn't been checked against measurements. A search with twice the effort, from another seed, found a lower form, by over 0.02 J/m², in 0 of 40 bare films that keep their phase. The largest gain was 0.00 J/m², or 0% of their mean surface energy. The records give the forms so found, but a film with no such start may have missed as much."], "members": [{"member": "HfO2", "r²SCAN+rVV10": 0.22}, {"member": "ZrO2", "r²SCAN+rVV10": 0.39}, {"member": "Hf0.5Zr0.5O2", "r²SCAN+rVV10": 0.27}]}]}